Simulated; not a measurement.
{"formula": "Fr2NpF6", "space_group": "P-3m1", "property": "orbital make-up of the electronic states", "method": {"name": "r²SCAN+U (U = 1 eV on Np), with Löwdin's projections of the states", "program": "dft", "known_error": "We haven't tested it with a U on an f shell, and without a U another choice of orbitals often changes a share by 10 to 60% of itself, and typically moves a centre by 0.1 eV, or by 0.3 for an early metal's d and 0.7 for a metal's p."}, "notes": ["The DFT code projects the states on free atoms' orbitals, made orthogonal by Löwdin's method, and our own script averages over energy, so counts and shares are approximate.", "A shell's centre is the mean energy of the middle 80% of its filled states, over all its element's atoms, and its marks are the means around their 10% and 90% points. Its count includes its share of the bonds, so a formally empty shell has one too.", "What a shell has below the lowest energy that is counted, as in the 2s bands of N, O and F, is left out, so its count can be short.", "Energies are from the valence-band top, and states are counted down to −12 eV. A shell may have gaps between its marks, so its centre is a mean and needn't be a level. Weight in a distant band can pull a mark far out, and the centre too.", "The U lowers the filled states of the shell that it acts on and raises the empty ones, so these figures depend on its size.", "In reality the 5f states of Np are much changed by spin–orbit coupling and by correlation, which are left out, so their figures are only a rough guide.", "The shares of the highest filled and the lowest empty state are means over any states that are degenerate with them. Those within 0.3 eV can differ, since a flatter band nearby can outweigh that state.", "The rest of the states lies in shells that aren't named, such as most elements' outer s, or in no orbital, as between the atoms. Most metals' empty p shells aren't projected on, so their neighbours' counts and shares take in part of that weight.", "The d shell of Np is wide enough to take in part of the neighbours' states, so its weight in the filled states can be too high.", "The remaining notes are on the crystal's structure and ground state.", "Nearly all the compounds of Fr from which the hull is built are copies of like elements' compounds, so a missing competing phase is likelier than usual.", "The ground state's moments on neptunium are the spins alone, without the orbital moments that spin–orbit coupling brings. The real moments on neptunium, and their order, may be quite different, or they may vanish.", "With spin–orbit coupling a gap in r²SCAN+U is usually too narrow, so it needn't be nearer the real one than the gap without.", "r²SCAN+U can choose the wrong magnetic order, or give one to a crystal that really has none."], "caution": "The crystal's structure or ground state is in some doubt; see the notes after the results.", "structure": {"cell": {"a": 6.726, "c": 5.055}, "sites": [["Fr", "2d", "1/3", "2/3", 0.2996], ["Np", "1a", 0, 0, 0], ["F", "6i", 0.1573, 0.8427, 0.7688]], "relaxed_in": "r²SCAN+U (U = 1 eV on Np)", "starting_structure": "a guess, made by putting other elements into another crystal's structure, with its cell estimated from like compounds, by learned potentials and a fit to DFT's volumes"}, "values": {"filled_shells": {"Np 6d": {"electrons_per_atom": 1.2, "centre_eV": -4.41, "lower_mark_eV": -5.9, "upper_mark_eV": -3.7}, "Np 5f": {"electrons_per_atom": 3.7, "centre_eV": -0.83, "lower_mark_eV": -3.6, "upper_mark_eV": 0.0}, "F 2p": {"electrons_per_atom": 5.5, "centre_eV": -3.54, "lower_mark_eV": -4.7, "upper_mark_eV": -2.9}}, "shares_within_0.3_eV_of_the_valence_band_top_percent": {"Np 5f": 87, "F 2p": 12, "the rest": 1}, "shares_within_0.3_eV_of_the_conduction_band_bottom_percent": {"Np 5f": 93, "F 2p": 5, "the rest": 1}, "shares_of_the_highest_filled_state_percent": {"Np 5f": 86, "F 2p": 13, "the rest": 1}, "shares_of_the_lowest_empty_state_percent": {"Np 5f": 100}, "other_spins_edge_below_the_valence_band_top_eV": 2.65, "other_spins_edge_above_the_conduction_band_bottom_eV": 0.23, "top_and_bottom_have_opposite_spins": false}, "ground_state": {"method": "r²SCAN+U", "program": "dft", "energy_above_hull_meV_per_atom": 0, "magnetic_order": "ferromagnetic", "kind_of_order_is_decided_in_this_method": false}, "notes_on_the_results": {"notes": ["The remaining notes are on the crystal's structure and ground state.", "The magnetic order is undecided, since the lowest states are too close to rank with confidence.", "The electrons with a U may settle in several states, and this is the lowest that a search found in this cell."]}, "run_times": {"this_property": ["r²SCAN+U single point with density of states (9 atoms, 5×5×5 k-mesh, 1,100-point k-mesh for the density of states, spin-polarised): 30 s on 16 vCPUs (Intel Xeon)."]}}